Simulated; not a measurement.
{"formula": "Ca3Rh9Sn3Si2", "space_group": "P-62m", "property": "electric field gradients and quadrupole couplings", "method": {"name": "r²SCAN", "program": "dft", "known_error": "In our tests on 74 crystals, 83 quadrupole couplings of various elements lay typically 10% from the measured ones, and within 25% four times in five, though small ones can be far off."}, "notes": ["The gradients are for atoms at rest. Vzz is the tensor's principal value of largest size. A coupling is the size of eQVzz/h, for the isotope's tabulated quadrupole moment Q (Stone, IAEA, INDC(NDS)-0833, 2021). A site's number counts its element's sites in the structure's order.", "Spin–orbit coupling is left out, which can move the gradients at and beside Sn. In our tests it moved some heavy elements' by next to nothing, and Bi's in Bi₂Se₃ by over half."], "caution": "Some of these results are doubtful; see the notes after them.", "structure": {"cell": {"a": 9.996, "c": 3.316}, "sites": [["Ca", "3f", 0.4053, 0, 0], ["Rh", "3g", 0.1621, 0, 0.5], ["Rh", "6k", 0.1875, 0.706, 0.5], ["Sn", "3f", 0.7613, 0, 0], ["Si", "2c", "1/3", "2/3", 0]], "relaxed_in": "r²SCAN", "starting_structure": "a guess, made by putting other elements into another crystal's structure, and relaxing or resizing it with learned potentials"}, "values": {"sites": {"Ca": {"Vzz_1e21_V_per_m2": 2.15, "asymmetry": 0.26, "Vzz_axis": "along c", "isotope": "43Ca", "quadrupole_coupling_size_MHz": 2.12, "highest_NQR_line_MHz": 0.451}, "Rh1": {"Vzz_1e21_V_per_m2": -4.14, "asymmetry": 0.07}, "Rh2": {"Vzz_1e21_V_per_m2": 3.69, "asymmetry": 0.55}, "Sn": {"Vzz_1e21_V_per_m2": 9.82, "asymmetry": 0.12}, "Si": {"Vzz_1e21_V_per_m2": -2.05, "asymmetry": 0.0}}}, "ground_state": {"method": "r²SCAN", "program": "dft", "energy_above_hull_meV_per_atom": 0, "magnetic_order": "none"}, "notes_on_the_results": {"notes": ["At Rh1, Rh2, Sn and Si, a coarser mesh of k-points may change the gradient by up to a quarter, or by 0.04 × 10²¹ V/m² where it is small."]}, "run_times": {"this_property": ["r²SCAN single point with electric field gradients (17 atoms, 931 k-points): 27 s on 16 vCPUs (AMD EPYC).", "r²SCAN single point with electric field gradients (17 atoms, 375 k-points): 41 s on 4 vCPUs (AMD EPYC).", "Together these used 9.9 vCPU-minutes."]}}